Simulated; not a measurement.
{"formula": "Sr2Rh", "space_group": "Pnma", "property": "orbital make-up of the electronic states", "method": {"name": "r²SCAN, with Löwdin's projections of the states", "program": "our DFT code", "known_error": "In our tests on 61 crystals, our DFT code and VASP agreed within 0.05 eV on a centre and 1 point on a share nine times in ten, but another choice of orbitals often changes a share by 10 to 60% of itself, and typically moves a centre by 0.1 eV, or by 0.3 for an early metal's d and 0.7 for a metal's p."}, "notes": ["Our DFT code projects the states on free atoms' orbitals, made orthogonal by Löwdin's method, and our own script averages over energy, so counts and shares are approximate.", "A shell's centre is the mean energy of the middle 80% of its filled states, over all its element's atoms, and its marks are the means around their 10% and 90% points. Its count includes its share of the bonds, so a formally empty shell has one too.", "Energies are from the Fermi level, and states are counted down to −12 eV. A shell may have gaps between its marks, so its centre is a mean and needn't be a level. Weight in a distant band can pull a mark far out, and the centre too.", "Densities of states are of both spins, and are converged to about 5%, except beside narrow peaks and in dips. Those at the Fermi level are averaged over about 0.1 eV, so beside a steep edge they take in its tail.", "The rest of the states lies in shells that aren't named, such as most elements' outer s, or in no orbital, as between the atoms. Most metals' empty p shells aren't projected on, so their neighbours' counts and shares take in part of that weight.", "The empty d shell of Sr is projected on for the shares, and not for the counts.", "The d shell of Sr is wide enough to take in part of the neighbours' states, so its weight at the Fermi level can be too high."], "structure": {"cell": {"a": 7.926, "b": 4.822, "c": 9.439}, "sites": [["Sr", "4c", 0.0227, 0.25, 0.1681], ["Sr", "4c", 0.1496, 0.25, 0.572], ["Rh", "4c", 0.251, 0.25, 0.8889]], "relaxed_in": "r²SCAN", "starting_structure": "a calculated one from the Alexandria database"}, "values": {"filled_shells": {"Rh 4d": {"electrons_per_atom": 9.1, "centre_eV": -1.36, "lower_mark_eV": -1.8, "upper_mark_eV": -1.1}}, "states_at_the_fermi_level_per_eV_per_atom": 0.59, "mean_states_per_eV_per_atom_in_ranges_from_the_fermi_level": {"−1.5 to 0 eV": 1.78, "−0.3 to 0 eV": 0.7, "0 to 0.3 eV": 0.53, "0 to 1.5 eV": 0.68}, "shares_at_the_fermi_level_percent": {"Sr 4d": 51, "Rh 4d": 19, "the rest": 30}, "states_at_the_fermi_level_per_eV_per_atom_of_its_element": {"Sr 4d": 0.45, "Rh 4d": 0.33}}, "ground_state": {"method": "r²SCAN", "program": "our DFT code", "energy_above_hull_meV_per_atom": 64, "magnetic_order": "none"}, "notes_on_the_results": {"notes": ["Within 1.5 eV of the Fermi level the density of states, per eV and atom and averaged over about 0.1 eV, is highest (5.53) at −1.25 eV. It stays above half of that from −1.68 to −1.02 eV, which reaches beyond those 1.5 eV. Within 1.5 eV of the Fermi level it is lowest (0.019) at −0.80 eV."]}, "run_times": {"this_property": ["Our DFT code, r²SCAN single point with density of states, 2 runs (12 atoms, 160 k-points, 882-point k-mesh for the density of states): 48 to 51 s each on 16 vCPUs (Intel Xeon).", "Of these, the runs added for the analysis of the shells (methods run: r²SCAN) used 13 vCPU-minutes.", "Of these, the runs added for the analysis of the Fermi level (methods run: r²SCAN) used 14 vCPU-minutes.", "A calculation may also rest on runs that weren't added for it."]}}